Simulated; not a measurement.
{"formula": "Rb2ZnH4", "space_group": "Pnma", "property": "point defect", "of": {"defect": "Cu on Zn's site"}, "method": {"name": "HSE06 supercell at one k-point, with the atoms held where r²SCAN left them after a search in PBEsol, and corrected for its size", "program": "VASP 6.6.1, with our DFT code for the band gap and the permittivities, and pydefect 0.10.1 for the correction"}, "notes": ["Charges from +1 to −3 were calculated, in a supercell of 56 atoms whose images lie 10.1 Å apart. There, at one mean-value k-point, away from Γ, VASP relaxed 17 defect structures with PBEsol, and then, with r²SCAN, the best at each charge that the defect held. A relaxation stops, often at its first step in the second functional, once it is predicted to gain under 4 meV more in the first or 8 meV in the second, and that gain is counted. One that runs out of steps may have up to 50 meV left. The size correction (after Kumagai and Oba) uses a static permittivity of 6.5 to 7.2 by axis.", "Where Cu has a partly filled d or f shell, its levels are less sure, since its structures and spins come from semilocal functionals, and a hybrid too can misplace such a shell.", "Only the nearest neighbours are listed, so longer bonds may be left out.", "The remaining notes are on the crystal's structure and ground state.", "The gap in r²SCAN is typically 20 to 30% too narrow, by our tests."], "caution": "Some of these results are doubtful; see the notes after them.", "values": {"host_band_gap_eV": 5.19, "stable_charges": [1, 0, -1], "transition_levels": [{"charges": "+1/0", "above_valence_band_eV": 2.56, "below_conduction_band_eV": 2.63}, {"charges": "0/-1", "above_valence_band_eV": 2.76, "below_conduction_band_eV": 2.44}]}, "structure": {"cell": {"a": 8.142, "b": 5.997, "c": 10.55}, "sites": [["Rb", "4c", 0.0172, 0.25, 0.185], ["Rb", "4c", 0.3407, 0.25, 0.9045], ["Zn", "4c", 0.2578, 0.25, 0.5825], ["H", "4c", 0.1949, 0.25, 0.4337], ["H", "4c", 0.459, 0.25, 0.5937], ["H", "8d", 0.1835, 0.0261, 0.652]], "relaxed_in": "r²SCAN", "starting_structure": "a calculated one from the Materials Project"}, "ground_state": {"method": "r²SCAN", "program": "our DFT code", "energy_above_hull_meV_per_atom": 0, "magnetic_order": "none"}, "notes_on_the_results": {"notes": ["VASP then ran HSE06 on three of the defect's structures and on the perfect cell, with the atoms held. Those are the states that were stable in r²SCAN or might become so, with any other spin that lay lowest in PBEsol but that neither of the two could hold, and the hybrid hasn't tested any other charge. The valence-band top is the perfect cell's highest level, moved by r²SCAN's step from its k-point to the true top, and the gap of 5.2 eV is HSE06's by our DFT code.", "As the Fermi level rises through the gap, the defect's charge goes from +1 to 0, then −1. (+1/0) lies 2.56 eV above the valence-band top and 2.63 eV below the conduction-band bottom. (0/−1) lies 2.76 eV above the valence-band top and 2.44 eV below the conduction-band bottom.", "Counting from the valence-band top, the study from r²SCAN's energies, in the same gap, has (+1/0) at 2.51 eV; (0/−1) at 2.77 eV.", "At a charge of −1, it has 4 H at 1.65 Å, where Zn had 4 H at 1.65 Å. At a charge of 0, with one unpaired electron and 65% of the atoms' spin on one Cu, it has 4 H at 1.58 Å, where Zn had 4 H at 1.65 Å. At a charge of +1, it has 4 H at 1.50 Å, where Zn had 4 H at 1.65 Å, and one H atom has moved 1.9 Å off its site.", "The charge 0 is stable by only 0.10 eV, which is within this method's error, so it may not be stable at all. HSE06 often makes so wide a gap too narrow, by a few tenths of an eV or, in the widest, by over 2 eV, so levels may lie further from one edge or both than is given, and one just inside the true gap may be missed."], "on_the_method": {"known_error": "Only two deep acceptors' levels were checked, which were 0.06 and 0.13 eV deeper than measured."}}, "run_times": {"this_property": ["Our DFT code, r²SCAN single point (28 atoms, 24 k-points): 13 s on 4 vCPUs (AMD EPYC).", "Our DFT code, HSE06 single point with band energies (28 atoms, 18 k-points, bands at 4 k-points): 2.6 min on 16 vCPUs (AMD EPYC).", "Our DFT code, r²SCAN single point with band energies (28 atoms, 54 k-points, bands at 4 k-points): 7 s on 16 vCPUs (AMD EPYC).", "Our DFT code, r²SCAN DFPT Γ-point phonons, permittivity and Born charges with their ground state (28 atoms, 24 k-points, further k-points of its own for the field's response): 58 s on 16 vCPUs (AMD EPYC).", "pydefect, finite-size charge corrections, 18 runs: 2 s each on 4 vCPUs, summing to 36 s.", "Its runs, timed or not, include those on the perfect crystal, and the semilocal search for the defect's structures."]}}